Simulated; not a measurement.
{"formula": "KMnCrSe3", "space_group": "P2_1/m", "property": "band gap", "method": {"name": "HSE06, without phonons or spin–orbit coupling", "program": "dft", "known_error": "In our tests on 44 magnetic insulators of 3d metals, HSE06 missed the measured gap, mostly an edge of absorption, by 0.7 eV on average, and was usually too wide."}, "notes": ["Whether the gap is direct is judged in the zone of the magnetic cell, which is twice as large as the crystal's primitive cell and folds its bands.", "HSE06 can open a false gap in a magnetic chalcogenide, pnictide or intermetallic compound of V, Cr, Fe, Co or Ni that is really a metal, or make a real gap far too wide: in one of our tests three times the measured one.", "The remaining notes are on the crystal's structure and ground state.", "r²SCAN can choose the wrong magnetic order, or give one to a crystal that really has none."], "structure": {"cell": {"a": 8.486, "b": 3.878, "c": 9.672, "beta": 111.62}, "sites": [["K", "2e", 0.2245, 0.25, 0.2435], ["Mn", "2e", 0.0794, 0.25, 0.6114], ["Cr", "2e", 0.6716, 0.25, 0.1411], ["Se", "2e", 0.1278, 0.25, 0.874], ["Se", "2e", 0.5281, 0.25, 0.8636], ["Se", "2e", 0.7685, 0.25, 0.4466]], "relaxed_in": "r²SCAN", "starting_structure": "a calculated one from the Alexandria database"}, "values": {"band_gap_eV": 1.87, "gap_type": "indirect, but nearly direct", "least_direct_gap_eV": 1.89}, "ground_state": {"method": "r²SCAN", "program": "dft", "energy_above_hull_meV_per_atom": 21, "band_gap_eV": 1.17, "magnetic_order": "antiferromagnetic"}, "run_times": {"this_property": ["HSE06 single point with band energies (24 atoms, 18 k-points, bands at 8 k-points, spin-polarised): 1.9 min on 32 vCPUs (Intel Xeon)."]}}